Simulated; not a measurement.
{"property": "capture of carriers at a defect's level", "host": "hexagonal La₂O₃", "formula": "La2O3", "space_group": "P-3m1", "defect": "Sn on a site of La", "symbol": "Sn_La", "level": "(+1/0)", "method": "Every value is calculated by DFT, and not measured, in our plane-wave PAW DFT code. Each is under its method's name: the screened hybrid HSE06; DD-r²SCAN, which is r²SCAN with a share of 1/ε∞ = 0.225 of unscreened exact exchange; the middle-range hybrid HISS; or plain r²SCAN, whose gap is too narrow. The cell has 120 sites, on r²SCAN's lattice, with one mean-value k-point and smooth cutoffs centred on 510 eV (HSE06 and HISS) and 540 eV (DD-r²SCAN and r²SCAN). Each charge's start came from a search of many sites, shapes and spins in r²SCAN and HSE06. HSE06 relaxed those starts. To find two states that a downhill path joins, one charge's structure is then given the other charge and relaxed. Each method relaxed both states at those spins, and followed each along the line through the minima, with closed shells kept unpolarised. Lower electronic states were searched for at both minima's structures, and not at the other points. The points take a looser SCF tolerance than the default, which moved a test's energy by under 0.2 meV. Where the carrier leaves its orbital on the defect, the difference of the two curves is extended as a straight line. Levels have Kumagai and Oba's correction (Phys. Rev. B 89, 195205), and count from that method's own band edges. The ions beyond the cell are added, as a second vibration that a point charge displaces, to the relaxation energies, Huang–Rhys factors, light, barriers and cross-sections. Cross-sections follow Alkauskas, Yan and Van de Walle (Phys. Rev. B 90, 075202), on each method's anharmonic curves. All take HSE06's electron–phonon coupling with the bands within 26 meV of the edge, uncorrected for the cell's charge, and a point charge's Sommerfeld factor at HSE06's harmonic mean mass. That analysis is by our own code. There is no spin–orbit coupling, dispersion term, vibrational entropy or narrowing of the gap by vibrations.", "lab_check": {"result": "This kind missed most of the marks that were set before it was compared with measurements. Only its levels passed. The figures are HSE06's, mostly for Si, Ge and GaN, and no gate oxide or silicon nitride was checked.", "levels": "Passed in HSE06 and DD-r²SCAN, and missed in the other two. 55 of 57 were found, and missed by 0.13 eV on average (10% of the gap), and by up to 0.67. DD-r²SCAN's missed by 0.13, HISS's by 0.18 and r²SCAN's by 0.28. Differences within a host missed by 0.14 eV, which is 90% of their mean size, though those over 0.2 eV had the right sign in 93% of pairs. The only three in oxides (Ga₂O₃ and ZnO) were all about 0.4 eV too shallow (34 to 71% of their depth). HSE06's gaps of GaN and AlN are 8% too narrow, and the other hybrids' 5 to 16% too wide. Oxides' gaps may be further off.", "relaxation_energies": "Missed. 20 were too large by 0.17 eV on average (53% of the measured mean), as an offset and not a factor, and the other hybrids' were larger still. In GaN about 0.07 eV of that comes from how the measured ones are defined. Changes within a host were good to 28%, and those over 0.1 eV had the right sign in 96% of pairs. Ten phonon energies were 37% too low, largely as they leave out the ions beyond the cell.", "light": "Missed. All 16 energies were too low, by 0.45 eV on average (17%; DD-r²SCAN's missed by 12% and HISS's by 11%) and by up to 1.3 in ZnO, though changes over 0.2 eV within a host all had the right sign. Ten widths in GaN were within 11% on average, but their order was unreliable.", "cross_sections": "Missed badly. 30 of 44 got a value. The 16 that release under three times their relaxation energy were off by a median factor of 10, and by up to 10⁵. The other 14 were off by a median factor of about 6,000, and by up to 10¹⁰ or more, nearly all too low, as were all 7 at attractive centres.", "barriers": "Missed. The cross-sections' own had a value for only 11, which missed by 0.02 eV on average, or as much as their size. Of the 16 classical barriers on the curves, 8 were under 0.1 eV, and the rest were 0.12 to 2.3 eV. So a high barrier or a small cross-section here doesn't show that the real capture is slow."}, "known_error": "A random sample, of 69 levels of 25 defects, was repeated in HSE06 in a cell about twice as large, at one k-point. In gaps over 2 eV the levels moved by 0.3% of the gap on average, the relaxation energies by 1.5% of their mean and the barriers by 5% of theirs. In narrower gaps those were 1.3%, 7% and 27%, the last mostly in a few cases. Cross-sections typically moved under twofold, but at worst by over 10⁵ (in Ge). By the later, fuller set of those repeats, about one in nine distances between the minima, and one in seven Huang–Rhys factors, moved by 10% or more. Searching 26 crossings in all coordinates changed their barriers by about 20% of their mean, and lowered 5 by over 0.1 eV. In a small cell, VASP's HSE06 repeated 172 sums of the two relaxation energies to 0.3% of their mean in the wider gaps, and to 0.5% in the narrower. In one more it ended in another electronic state, and was 55% higher. A barrier that rests on an extended curve is rough. Searching 47 defects again, with three times the random moves, found a state that was over 0.1 eV lower at 5 of their 154 stable charges (3%), all in oxides.", "definitions": "Q is the mass-weighted distance along the straight line from the higher charge's minimum (x = 0) to the lower's (x = 1). A charge's relaxation energy is its energy at the other's structure above its own minimum. Its phonon energy is from the cell's curvature along Q about that minimum, and its Huang–Rhys factor counts the phonons in its relaxation. A barrier on the curves is the least classical energy at which the two states meet, with the carrier at its band's edge. Tunnelling or a crossing off the line can make a real activation energy far lower, and a repulsive centre's field adds to it. Marcus's is (released − λ)²/4λ, for the mean relaxation energy λ, where the two are within twofold. A capture is inverted if it releases more than the final charge's relaxation energy. Light's energies are vertical ones, between the level and that band's edge. They're given where they lie in the gap and both charges keep the carrier on the defect, and don't show that it glows. A width is at half height, for a Gaussian. It takes one vibration along the line for all those in the cell, and so is narrower than they would give wherever soft and stiff ones both take part. A cross-section is for direct capture by many phonons alone, into one final structure, and is the coefficient over √(3kT/m), with the density-of-states mass. It leaves out capture through excited or hydrogen-like states, other vibrations, Auger capture and light, so a real one can be far larger. The carrier is taken to be in its band, though many oxides trap holes by themselves. A host's atom between the sites, with an empty site beside it, has sometimes just swung aside by about 1 Å, with its bonds whole. A small v is a vacancy.", "notes_with_values_in_HSE06_unless_they_name_another_method": ["In this host HSE06 traps a hole with no defect, about 0.29 eV from its band's edge. So a defect binds one only by as much as its level is deeper than that.", "Some of these results are doubtful; see the notes after them."], "band_gap_eV": {"HSE06": 5.24, "DD-r²SCAN": 6.03, "HISS": 5.89, "r²SCAN": 4.23}, "level_above_valence_band_eV": {"HSE06": 3.51, "DD-r²SCAN": 3.99, "HISS": 4.12, "r²SCAN": 2.73}, "distance_between_the_minima_u½Å": {"HSE06": 7.68, "DD-r²SCAN": 7.43, "HISS": 7.67, "r²SCAN": 6.74}, "longest_move_of_an_atom_Å": {"HSE06": 0.72, "DD-r²SCAN": 0.72, "HISS": 0.73, "r²SCAN": 0.67}, "part_of_each_relaxation_energy_from_ions_beyond_the_cell_eV": 0.31, "states": [{"charge": 1, "net_spin_μB": 0, "structure_in_HSE06": "One O lies between the sites, with 4 La at 2.30 to 2.54 Å and 3 O at 2.86 to 2.88 Å. One Sn lies on a 7-fold site of La, with 6 O at 2.11 to 2.17 Å. A 4-fold site of O is empty, 1.09 Å from the O and 2.67 Å from the Sn. Those two atoms are 3.76 Å apart.", "relaxation_energy_eV": {"HSE06": 2.2, "DD-r²SCAN": 2.3, "HISS": 2.41, "r²SCAN": 1.93}, "phonon_energy_meV": {"HSE06": 31, "DD-r²SCAN": 33, "HISS": 33, "r²SCAN": 31}, "Huang_Rhys_factor": {"HSE06": 66.0, "DD-r²SCAN": 66.0, "HISS": 69.0, "r²SCAN": 58.0}}, {"charge": 0, "net_spin_μB": 1, "structure_in_HSE06": "One Sn lies on a 7-fold site of La, with 3 O at 2.04 Å. Of the host's other atoms, these have drawn together: O–La from 3.68 to 2.68 Å.", "relaxation_is_a_rough_one_from_an_extended_curve_in": "DD-r²SCAN, HISS and r²SCAN", "relaxation_energy_eV": {"HSE06": 1.72, "DD-r²SCAN": 2.26, "HISS": 2.34, "r²SCAN": 1.9}, "phonon_energy_meV": {"HSE06": 21, "DD-r²SCAN": 23, "HISS": 23, "r²SCAN": 23}, "Huang_Rhys_factor": {"HSE06": 71.0, "DD-r²SCAN": 91.0, "HISS": 94.0, "r²SCAN": 76.0}}], "electron_capture": {"reaction": "Sn_La(+1) + e⁻ → Sn_La(0)", "centre": "attractive", "energy_released_eV": {"HSE06": 1.73, "DD-r²SCAN": 2.04, "HISS": 1.78, "r²SCAN": 1.49}, "barrier_rests_on_an_extended_curve_in": "HSE06, DD-r²SCAN, HISS and r²SCAN", "barrier_on_the_curves_eV": {"HSE06": 0.03, "DD-r²SCAN": 0.01, "HISS": 0.07, "r²SCAN": 0.04}, "Marcus's_barrier_eV": {"HSE06": 0.01, "DD-r²SCAN": 0.01, "HISS": 0.04, "r²SCAN": 0.02}, "absorbed_light_that_frees_the_carrier_eV": {"HSE06": 3.93, "DD-r²SCAN": 4.34, "HISS": 4.19, "r²SCAN": 3.42}, "doubts_on_the_cross_section": "With the coupling at Sn_La(+1) instead, HSE06 gives 2.8e-17 cm², though that coupling may be another orbital's. An attractive centre often captures much faster through its hydrogen-like states.", "direct_multiphonon_cross_section_at_300_K_cm²": {"HSE06": 1.1e-15, "DD-r²SCAN": 1.7e-15, "HISS": 2.1e-16, "r²SCAN": 4.9e-16}, "its_range_among_the_hybrids_in_decades": 0.9, "in_HSE06": {"coupling_eV_per_u½Å": 0.0017, "coupling_taken_at": "Sn_La(0)", "Sommerfeld_factor_at_300_K": 6.4, "coefficient_at_300_K_cm³_per_s": 1.3e-08, "cross_section_cm²": {"150 K": 1.9e-15, "450 K": 8e-16}, "its_activation_energy_near_300_K_eV": -0.02}}, "hole_capture": {"reaction": "Sn_La(0) + h⁺ → Sn_La(+1)", "centre": "neutral", "energy_released_eV": {"HSE06": 3.51, "DD-r²SCAN": 3.99, "HISS": 4.12, "r²SCAN": 2.73}, "Marcus's_barrier_eV": {"HSE06": 0.31, "DD-r²SCAN": 0.32, "HISS": 0.32, "r²SCAN": 0.09}, "emitted_light_eV": {"HSE06": 1.31, "DD-r²SCAN": 1.69, "HISS": 1.71, "r²SCAN": 0.8}, "its_width_at_0_K_eV": {"HSE06": 0.41, "DD-r²SCAN": 0.42, "HISS": 0.42, "r²SCAN": 0.41}, "absorbed_light_that_frees_the_carrier_eV": {"HSE06": 5.22}, "doubts_on_the_cross_section": "In r²SCAN the curves cross close to the minimum at which the coupling was taken, where a coupling that is linear in the move vanishes, so the cross-section may be off tenfold or more, mostly by being too small. With the coupling at Sn_La(+1) instead, HSE06 gives 3e-21 cm², though that coupling may be another orbital's.", "direct_multiphonon_cross_section_at_300_K_cm²": {"HSE06": 7.7e-24, "DD-r²SCAN": "under 1e-24", "HISS": "under 1e-24", "r²SCAN": 2.9e-20}, "in_HSE06": {"coupling_eV_per_u½Å": 0.0022, "coupling_taken_at": "Sn_La(0)", "Sommerfeld_factor_at_300_K": 1.0, "coefficient_at_300_K_cm³_per_s": 6e-17, "cross_section_cm²": {"150 K": "under 1e-24", "450 K": 7.6e-23}, "its_activation_energy_near_300_K_eV": 0.13}}, "agreement_between_methods": {"the_level_lies": {"in the gap's upper half": "HSE06, DD-r²SCAN, HISS and r²SCAN"}, "the_lower_barrier_on_the_curves_is": {"the electron's": "HSE06, DD-r²SCAN, HISS and r²SCAN"}, "the_electron's_capture_is": {"inverted": "HSE06", "not inverted": "DD-r²SCAN, HISS and r²SCAN"}, "the_hole's_capture_is": {"inverted": "HSE06, DD-r²SCAN, HISS and r²SCAN"}, "range_of_λ_among_the_hybrids_as_percent_of_its_mean": 19}, "atoms_in_HSE06": {"orbital_that_takes_the_carrier": "By Löwdin's projections at x = 0.5 and one k-point, which can make like atoms differ, it has 38% on Sn1 (mostly s), 8% on O5 (mostly p), 8% on O6 (mostly p) and 8% on O7 (mostly p), and 2% on the half of the atoms that is furthest from the defect.", "bonds_and_near_distances_that_change_most_Å_from_+1_to_0": ["O7–La12 3.346 → 2.516", "O6–La11 3.312 → 2.527", "O5–La10 3.312 → 2.528", "O7–Sn1 2.167 → 2.940", "O6–Sn1 2.166 → 2.878", "O5–Sn1 2.166 → 2.876"], "columns": "atom | place at x = 0, in Å from the defect's middle | move to x = 1, in Å | moments at x = 0 and 1, in μB | Bader charges likewise", "nearest_atoms": ["Sn1 | 0.00 0.01 2.14 | 0.00 -0.02 -0.13 | 0.00 0.38 | 2.48 1.81", "O1 | 0.00 0.00 -1.62 | 0.00 -0.01 0.14 | 0.00 0.00 | -1.39 -1.40", "O2 | 1.60 0.92 1.11 | 0.03 0.01 0.09 | 0.00 0.08 | -1.38 -1.37", "O3 | -1.60 0.92 1.11 | -0.03 0.01 0.09 | 0.00 0.08 | -1.38 -1.37", "O4 | 0.00 -1.84 1.14 | 0.00 -0.04 0.07 | 0.00 0.07 | -1.38 -1.37", "O5 | 1.58 -0.89 3.33 | 0.56 -0.36 0.17 | 0.00 0.08 | -1.42 -1.44", "O6 | -1.58 -0.89 3.33 | -0.56 -0.36 0.16 | 0.00 0.08 | -1.42 -1.44", "O7 | 0.00 1.84 3.30 | 0.00 0.69 0.18 | 0.00 0.07 | -1.42 -1.44", "La2 | -1.99 1.12 -1.27 | 0.00 0.01 0.01 | 0.00 0.01 | 2.14 2.14", "La3 | 1.99 1.12 -1.27 | 0.00 0.01 0.01 | 0.00 0.01 | 2.14 2.14", "La4 | 0.00 0.10 -4.16 | 0.00 -0.08 0.00 | 0.00 0.00 | 2.14 2.14", "O8 | 0.00 2.60 -2.80 | 0.00 -0.04 0.00 | 0.00 0.00 | -1.45 -1.45", "O9 | 2.30 -1.30 -2.75 | -0.04 0.01 -0.02 | 0.00 0.00 | -1.44 -1.45", "La5 | 1.93 3.29 1.88 | -0.03 0.09 0.05 | 0.00 0.00 | 2.14 2.15", "La6 | -1.93 3.29 1.88 | 0.03 0.09 0.05 | 0.00 0.00 | 2.14 2.15", "La7 | 3.82 0.03 1.90 | 0.06 -0.06 0.04 | 0.00 0.00 | 2.14 2.15", "La8 | -3.82 0.03 1.90 | -0.06 -0.06 0.04 | 0.00 0.00 | 2.14 2.15", "La9 | -1.89 -3.36 1.89 | -0.08 -0.02 0.04 | 0.00 0.00 | 2.14 2.15", "La10 | 4.05 -2.36 4.96 | -0.13 0.08 -0.01 | 0.00 0.01 | 2.12 2.13", "La11 | -4.05 -2.36 4.96 | 0.13 0.08 -0.01 | 0.00 0.01 | 2.12 2.13", "La12 | 0.00 4.72 4.99 | 0.00 -0.16 -0.03 | 0.00 0.01 | 2.12 2.14"]}, "curves_in_HSE06": {"columns": "x | Q in u½Å | the cell's energy in eV above its own minimum, of Sn_La(+1) | of Sn_La(0). Brackets mark a point that the curve leaves out, as one charge's electrons are changing their state there or before it, and a dash one that wasn't obtained.", "points": ["-0.46 | -3.53 | 2.664 | –", "-0.37 | -2.81 | 1.453 | (3.078)", "-0.26 | -2.02 | 0.635 | (2.241)", "-0.18 | -1.39 | 0.265 | (1.839)", "0.00 | 0.00 | 0.000 | (1.408)", "0.17 | 1.28 | 0.134 | (1.162)", "0.33 | 2.56 | 0.427 | 0.850", "0.50 | 3.84 | 0.776 | 0.528", "0.67 | 5.12 | 1.136 | 0.259", "0.83 | 6.40 | 1.498 | 0.073", "1.00 | 7.68 | 1.887 | 0.000", "1.38 | 10.61 | 3.286 | 0.652", "1.52 | 11.71 | 4.268 | 1.458", "1.66 | 12.71 | 5.585 | 2.662"]}, "host_crystal": {"primitive_cell_Å": ["3.9352 0.0000 0.0000", "-1.9676 3.4080 0.0000", "0.0000 0.0000 6.1270"], "supercell_matrix": [[2, 4, 0], [2, -2, 0], [-1, -2, -2]], "nearest_image_Å": 13.6, "means_over_directions_in_r²SCAN": {"optical_permittivity": 4.45, "static_permittivity": 26.2, "mean_longitudinal_optical_phonon_meV": 64}, "masses_of_one_band_and_valley_in_HSE06": {"electron": {"density_of_states": 1.0, "harmonic_mean": 1.0}, "hole": {"density_of_states": 2.3, "harmonic_mean": 1.9}}}, "notes_on_the_results": {"notes_with_values_in_HSE06_unless_they_name_another_method": ["This Sn_La(0) lies 0.26 eV above the lowest that was found at that charge, and so is metastable. The level between the two charges' lowest states is at 3.24 eV from the valence band's edge.", "Sn_La(0) is never the lowest charge (a negative U), by at least 0.30 eV: +1 and -1 are equal at 2.94 eV from the valence band's edge.", "In HSE06 the carrier changes its orbital on the defect between the minima. The curves keep to one orbital, so barriers beyond that change are less sure.", "In HSE06, DD-r²SCAN, HISS and r²SCAN an atom moves by over 0.6 Å, so one straight vibration describes the change only roughly.", "In DD-r²SCAN, HISS and r²SCAN the curves leave out one or more points at or between the minima, from where the energy or slope breaks from their trend, so barriers beyond that are less sure."]}, "run_times": ["HSE06 relaxation and search for lower electronic states in our DFT code, 4 runs (120 atoms): 22 to 32 s each on one H100.", "HSE06 in our DFT code: both charges' relaxations, the points of both curves, and the searches for lower electronic states (120 atoms): 175 s on one H100.", "HSE06 relaxation of the perfect supercell, and band edges in the primitive cell, in our DFT code (120 atoms): 19 s on one H200.", "HSE06 electron–phonon couplings with the band edges in our DFT code (120 atoms): 177 s on one H100.", "DD-r²SCAN in our DFT code: both charges' relaxations, the points of both curves, and the searches for lower electronic states (120 atoms): 228 s on one H100.", "DD-r²SCAN relaxation of the perfect supercell, and band edges in the primitive cell, in our DFT code (120 atoms): 19 s on one H200.", "HISS in our DFT code: both charges' relaxations, the points of both curves, and the searches for lower electronic states (120 atoms): 256 s on one H100.", "HISS relaxation of the perfect supercell, and band edges in the primitive cell, in our DFT code (120 atoms): 31 s on one H200.", "r²SCAN in our DFT code: both charges' relaxations, the points of both curves, and the searches for lower electronic states (120 atoms): 959 s on 32 vCPUs (AMD EPYC 9755).", "r²SCAN relaxation of the perfect supercell, and band edges in the primitive cell, in our DFT code (120 atoms): 18 s on 32 vCPUs (AMD EPYC)."]}